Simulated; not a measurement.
{"formula": "La4Co3O9", "space_group": "Pnma", "property": "orbital make-up of the electronic states", "method": {"name": "r²SCAN+U (U = 2.3 eV on Co), with Löwdin's projections of the states", "program": "our DFT code", "known_error": "In our tests on eleven compounds of Cr to Ni, VASP's U, which acts on other orbitals than our DFT code's, gave the d states 1 to 9 points more of the valence edge, in one made the lowest empty state another band's, and moved the d states' centre up by up to 0.4 eV and the anion's p down by up to 0.6 in the five where those were compared, while another choice of orbitals often changes a share by 10 to 60% of itself."}, "notes": ["Our DFT code projects the states on free atoms' orbitals, made orthogonal by Löwdin's method, and our own script averages over energy, so counts and shares are approximate.", "A shell's centre is the mean energy of the middle 80% of its filled states, over all its element's atoms, and its marks are the means around their 10% and 90% points. Its count includes its share of the bonds, so a formally empty shell has one too.", "What a shell has below the lowest energy that is counted, as in the 2s bands of N, O and F, is left out, so its count can be short.", "Energies are from the valence-band top, and states are counted down to −12 eV. A shell may have gaps between its marks, so its centre is a mean and needn't be a level. Weight in a distant band can pull a mark far out, and the centre too.", "The U lowers the filled states of the shell that it acts on and raises the empty ones, so these figures depend on its size.", "The shares of the highest filled and the lowest empty state are means over any states that are degenerate with them. Those within 0.3 eV can differ, since a flatter band nearby can outweigh that state.", "The rest of the states lies in shells that aren't named, such as most elements' outer s, or in no orbital, as between the atoms. Most metals' empty p shells aren't projected on, so their neighbours' counts and shares take in part of that weight.", "The d shell of La is wide enough to take in part of the neighbours' states, so its weight in the filled states can be too high.", "The f shell of La is empty in the free atom, so its count is mixed in from other states, and its weight in the filled states depends much on the projection.", "r²SCAN puts the empty f levels of La too low, so their share of the lowest empty states can be too high.", "The remaining notes are on the crystal's structure and ground state.", "In our tests on oxides, the gap in r²SCAN with a U missed measured ones by 0.5 eV on average, and was about as often too wide as too narrow.", "r²SCAN+U can choose the wrong magnetic order, or give one to a crystal that really has none."], "caution": "The crystal's structure or ground state is in some doubt; see the notes after the results.", "values": {"filled_shells": {"La 5d": {"electrons_per_atom": 1.2, "centre_eV": -3.61, "lower_mark_eV": -5.2, "upper_mark_eV": -1.9}, "La 4f": {"electrons_per_atom": 0.2, "centre_eV": -2.65, "lower_mark_eV": -4.6, "upper_mark_eV": -1.1}, "Co 3d": {"electrons_per_atom": 7.2, "centre_eV": -2.89, "lower_mark_eV": -5.5, "upper_mark_eV": -0.5}, "O 2p": {"electrons_per_atom": 4.9, "centre_eV": -3.17, "lower_mark_eV": -5.2, "upper_mark_eV": -1.3}}, "shares_within_0.3_eV_of_the_valence_band_top_percent": {"Co 3d": 54, "O 2p": 41, "La 5d": 1, "La 4f": 1, "the rest": 3}, "shares_within_0.3_eV_of_the_conduction_band_bottom_percent": {"Co 3d": 56, "La 5d": 19, "La 4f": 10, "O 2p": 8, "the rest": 8}, "shares_of_the_highest_filled_state_percent": {"Co 3d": 62, "O 2p": 35, "La 4f": 1, "the rest": 2}, "shares_of_the_lowest_empty_state_percent": {"Co 3d": 37, "La 5d": 25, "La 4f": 8, "O 2p": 6, "the rest": 24}}, "structure": {"cell": {"a": 5.471, "b": 28.397, "c": 5.7}, "sites": [["La", "8d", 0.2579, 0.0496, 0.0157], ["La", "8d", 0.2349, 0.1724, 0.9814], ["Co", "4c", 0.2036, 0.25, 0.4422], ["Co", "8d", 0.2489, 0.1102, 0.4993], ["O", "4c", 0.3383, 0.25, 0.1132], ["O", "8d", 0.0147, 0.6187, 0.7377], ["O", "8d", -0.0073, 0.6027, 0.2421], ["O", "8d", 0.2168, 0.6892, 0.0767], ["O", "8d", 0.2616, 0.5305, 0.9313]], "relaxed_in": "r²SCAN+U (U = 2.3 eV on Co)", "starting_structure": "a calculated one from the Materials Project"}, "ground_state": {"method": "r²SCAN+U", "program": "our DFT code", "energy_above_hull_meV_per_atom": 20, "magnetic_order": "antiferromagnetic"}, "notes_on_the_results": {"notes": ["The remaining notes are on the crystal's structure and ground state.", "The electrons with a U may settle in several states, and this is the lowest that a search found in this cell."]}, "run_times": {"this_property": ["Our DFT code, r²SCAN+U single point with density of states (64 atoms, 75 k-points, 300-point k-mesh for the density of states, spin-polarised): 37 min on 16 vCPUs (AMD EPYC)."]}}